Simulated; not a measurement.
{"material": "amorphous Nb₀.₈Y₀.₂O₂.₃ on monolayer WSe₂", "family": "amorphous insulators on monolayer channels", "design": {"channel": "WSe2", "host": "Nb", "guest": "Y", "share": 0.2, "nitrogen": 0}, "what": "one cell of amorphous Nb₀.₈Y₀.₂O₂.₃", "formula": "Nb24Y6O69", "method": "Quenched from the melt with the learned potential PET-MAD, which also gave the vibrations, and relaxed with its cell in r²SCAN (our DFT code). The gap with vibrations is from one snapshot, so its difference from the gap at rest is noisy. A gap is at Γ. It passes over one filled level for every 20 anions, and up to as many empty ones that are spread over fewer than ten atoms. The number of empty levels that are passed over is 0 in r²SCAN, 0 in HSE06, and in dielectric-dependent PBE0 0 at rest and 2 in the snapshot. So those four gaps may not all end on the same level. With no empty level passed over in each, and the same filled ones, the gaps would be 3.61, 4.66, 5.51 and 4.97 eV. Our DFT code is version 0.2.0, and VASP is version 6.6.1, in our patched build r10. PET-MAD gives forces in two ways, as the gradient of its energy and by a quicker direct prediction, which needn't agree with it. This cell was quenched with the gradient, and the glasses in the method's own check against measurements with the direct forces. The optical permittivity is from r²SCAN in VASP.", "check_against_measurements": {"summary": "This method failed its check, against 20 barriers for holes by photoemission on MoS₂ and WS₂ of one or more layers. A change of insulator was 1.31 eV off (root mean square), where 0.5 was allowed and predicting no change gives 1.28. The values were 1.0 eV off, and the worst, one each of TiO₂ and ZnO, 2.5 eV. Three changes of channel on silica were 0.95 eV off, against 0.57. Six conduction edges by internal photoemission were from 0.4 eV too low to 1.4 eV too high. These figures are from before hydrogen was tethered to the anions in the melt. The channel's gap, which the barrier for electrons subtracts, is unchecked, as are the density, the permittivity and the bonds.", "properties": {}}, "caveats": ["By our own rule, a cell is partly crystallised if its cations' strongest Bragg peak is over half a perfect crystal's. Glassy ones have 0.15 to 0.4 of it, and some lie between.", "The hybrid's gaps of these glasses can miss those of real films by about 2 eV either way. Silica's is 9.9 eV against a measured 8.9 (Afanas'ev and Stesmans, 2000)."], "quench_ps": 13.8, "partly_crystallised": false, "density_g_cm3": 4.002, "optical_permittivity_zz": 3.871, "gap_ev": {"r2scan": 3.607, "hse06": 4.664, "dielectric_dependent_pbe0": 5.508, "dielectric_dependent_pbe0_with_vibrations": 5.226}, "cations": {"Nb": {"anions_around": 5.25, "median_bond_angstrom": 1.946}, "Y": {"anions_around": 6.333, "median_bond_angstrom": 2.281}}, "largest_force_left_ev_angstrom": 0.019, "structure_from_learned_potential": {"lattice_angstrom": [[11.731, 0.0, 0.0], [0.0, 11.731, 0.0], [0.0, 0.0, 11.731]], "sites_fractional": [["O", 0.2025, 0.0515, 0.0132], ["Y", 0.5179, 0.6541, 0.3252], ["O", 0.5241, 0.1977, 0.9504], ["O", 0.4072, 0.5022, 0.585], ["Nb", 0.3217, 0.4932, 0.7348], ["O", 0.1661, 0.818, 0.5442], ["O", 0.5855, 0.7368, 0.159], ["Nb", 0.7831, 0.0798, 0.0911], ["O", 0.804, 0.6462, 0.7161], ["O", 0.6974, 0.4313, 0.065], ["Nb", 0.052, 0.1512, 0.4577], ["O", 0.7008, 0.0113, 0.5595], ["O", 0.3754, 0.155, 0.237], ["O", 0.6358, 0.1967, 0.7591], ["O", 0.0845, 0.2556, 0.3502], ["Nb", 0.8804, 0.7928, 0.7193], ["Nb", 0.1571, 0.0707, 0.855], ["Nb", 0.9917, 0.2667, 0.6814], ["O", 0.7166, 0.8976, 0.3847], ["Nb", 0.3098, 0.4235, 0.491], ["O", 0.0359, 0.7621, 0.7545], ["O", 0.7692, 0.094, 0.9374], ["O", 0.8198, 0.6338, 0.1376], ["Nb", 0.1873, 0.7962, 0.6933], ["O", 0.2861, 0.5983, 0.9821], ["O", 0.5995, 0.7365, 0.7536], ["O", 0.1806, 0.9506, 0.7466], ["O", 0.7099, 0.2184, 0.1295], ["O", 0.0306, 0.7577, 0.0744], ["O", 0.368, 0.3156, 0.0472], ["O", 0.0882, 0.2214, 0.8324], ["O", 0.3476, 0.8129, 0.722], ["Nb", 0.6919, 0.3682, 0.2223], ["O", 0.8327, 0.3752, 0.2797], ["O", 0.5032, 0.8446, 0.3496], ["O", 0.871, 0.1862, 0.7246], ["O", 0.6605, 0.6634, 0.4366], ["O", 0.6837, 0.6336, 0.9351], ["O", 0.8323, 0.7731, 0.5499], ["O", 0.4464, 0.7932, 0.9352], ["Nb", 0.2319, 0.5864, 0.2906], ["Nb", 0.5696, 0.9496, 0.4756], ["Nb", 0.4023, 0.6784, 0.0433], ["O", 0.5867, 0.2869, 0.3185], ["O", 0.1312, 0.3293, 0.0371], ["O", 0.0041, 0.5181, 0.9878], ["Y", 0.0596, 0.9459, 0.0765], ["O", 0.8893, 0.2999, 0.9701], ["Nb", 0.9759, 0.6189, 0.1089], ["Y", 0.9879, 0.422, 0.3784], ["O", 0.1505, 0.0255, 0.4327], ["O", 0.8733, 0.5321, 0.4763], ["O", 0.0274, 0.9974, 0.8998], ["O", 0.9089, 0.0781, 0.4358], ["O", 0.172, 0.4804, 0.408], ["O", 0.3497, 0.6902, 0.1975], ["O", 0.2408, 0.4875, 0.1666], ["Nb", 0.5697, 0.91, 0.2086], ["Nb", 0.6294, 0.5642, 0.7744], ["O", 0.2342, 0.4242, 0.8567], ["O", 0.045, 0.5637, 0.2411], ["O", 0.238, 0.6254, 0.7171], ["Nb", 0.7635, 0.6174, 0.5425], ["O", 0.4617, 0.958, 0.1131], ["O", 0.5747, 0.0486, 0.3002], ["O", 0.4676, 0.5441, 0.7986], ["O", 0.1023, 0.1628, 0.6136], ["Nb", 0.4782, 0.181, 0.7978], ["O", 0.3685, 0.5457, 0.371], ["O", 0.6274, 0.5151, 0.2479], ["O", 0.5475, 0.9925, 0.7869], ["O", 0.1542, 0.9158, 0.2326], ["O", 0.9612, 0.3033, 0.5274], ["O", 0.8943, 0.9455, 0.6397], ["Y", 0.6995, 0.2825, 0.9261], ["O", 0.5191, 0.866, 0.5908], ["Nb", 0.4699, 0.1791, 0.353], ["O", 0.7992, 0.8673, 0.824], ["Y", 0.7479, 0.0414, 0.7479], ["O", 0.419, 0.3134, 0.7496], ["O", 0.3351, 0.1051, 0.8512], ["O", 0.3745, 0.2889, 0.4379], ["O", 0.929, 0.0599, 0.1371], ["O", 0.4695, 0.0784, 0.4855], ["Nb", 0.0172, 0.3628, 0.9226], ["Nb", 0.8379, 0.9349, 0.4797], ["Y", 0.3756, 0.1208, 0.0482], ["Nb", 0.1198, 0.8744, 0.3765], ["O", 0.2253, 0.3977, 0.6225], ["Nb", 0.6667, 0.5973, 0.0818], ["O", 0.6496, 0.5264, 0.6206], ["O", 0.501, 0.5577, 0.0523], ["O", 0.9639, 0.8646, 0.3838], ["O", 0.7109, 0.9435, 0.1312], ["O", 0.6921, 0.4357, 0.8293], ["Nb", 0.4919, 0.8435, 0.7789], ["O", 0.1778, 0.722, 0.3501], ["Nb", 0.2629, 0.4197, 0.0194], ["O", 0.9881, 0.4057, 0.7675]]}, "structure_after_r2scan": {"lattice_angstrom": [[11.511, 0.158, -0.092], [0.158, 11.479, 0.125], [-0.092, 0.125, 12.147]], "sites_fractional": [["O", 0.2084, 0.0285, 0.0147], ["Y", 0.5186, 0.6542, 0.3097], ["O", 0.5075, 0.209, 0.9511], ["O", 0.4033, 0.513, 0.5784], ["Nb", 0.3325, 0.4714, 0.7309], ["O", 0.145, 0.7987, 0.5566], ["O", 0.5801, 0.7442, 0.144], ["Nb", 0.7849, 0.0776, 0.0843], ["O", 0.7975, 0.6427, 0.7142], ["O", 0.7009, 0.4351, 0.0603], ["Nb", 0.0582, 0.1525, 0.4757], ["O", 0.6951, 0.0174, 0.5569], ["O", 0.3677, 0.1752, 0.2314], ["O", 0.6298, 0.2037, 0.7733], ["O", 0.0962, 0.2588, 0.372], ["Nb", 0.874, 0.7925, 0.721], ["Nb", 0.1537, 0.0469, 0.8626], ["Nb", 0.992, 0.2665, 0.6893], ["O", 0.7206, 0.9019, 0.389], ["Nb", 0.3121, 0.4263, 0.49], ["O", 0.0285, 0.7526, 0.7642], ["O", 0.7626, 0.0908, 0.9353], ["O", 0.8404, 0.6273, 0.1148], ["Nb", 0.1815, 0.7701, 0.6979], ["O", 0.2855, 0.613, 0.9809], ["O", 0.5924, 0.738, 0.7541], ["O", 0.1876, 0.9258, 0.7679], ["O", 0.7113, 0.2194, 0.1249], ["O", 0.0602, 0.74, 0.0815], ["O", 0.3777, 0.3616, 0.0682], ["O", 0.0814, 0.2039, 0.8363], ["O", 0.3489, 0.7971, 0.6997], ["Nb", 0.7008, 0.3714, 0.214], ["O", 0.8445, 0.3748, 0.2731], ["O", 0.5034, 0.8491, 0.3349], ["O", 0.8652, 0.1898, 0.7224], ["O", 0.6493, 0.6637, 0.4365], ["O", 0.6898, 0.637, 0.9284], ["O", 0.8215, 0.7768, 0.5583], ["O", 0.4365, 0.8065, 0.9217], ["Nb", 0.2313, 0.593, 0.288], ["Nb", 0.5679, 0.945, 0.4665], ["Nb", 0.4059, 0.6915, 0.0382], ["O", 0.591, 0.2969, 0.3061], ["O", 0.1624, 0.2963, 0.0246], ["O", 0.0326, 0.4914, 0.0003], ["Y", 0.0677, 0.9331, 0.0863], ["O", 0.892, 0.2828, 0.9804], ["Nb", 0.0034, 0.6013, 0.1169], ["Y", 0.9877, 0.4265, 0.3883], ["O", 0.1587, 0.0197, 0.4541], ["O", 0.868, 0.5324, 0.483], ["O", 0.0219, 0.9809, 0.9127], ["O", 0.9124, 0.0856, 0.4472], ["O", 0.1747, 0.487, 0.4074], ["O", 0.349, 0.6861, 0.1887], ["O", 0.1903, 0.5178, 0.1517], ["Nb", 0.5605, 0.9226, 0.1976], ["Nb", 0.64, 0.5635, 0.7714], ["O", 0.2515, 0.4257, 0.8615], ["O", 0.0318, 0.5818, 0.2687], ["O", 0.2315, 0.6094, 0.7173], ["Nb", 0.7543, 0.6195, 0.5431], ["O", 0.4486, 0.9781, 0.1068], ["O", 0.5763, 0.0588, 0.2833], ["O", 0.4747, 0.5312, 0.79], ["O", 0.1024, 0.1535, 0.6294], ["Nb", 0.4706, 0.1747, 0.8043], ["O", 0.3734, 0.5342, 0.353], ["O", 0.6408, 0.5268, 0.2338], ["O", 0.5277, 0.0042, 0.7685], ["O", 0.1414, 0.9224, 0.2514], ["O", 0.9669, 0.3072, 0.539], ["O", 0.8937, 0.9471, 0.6454], ["Y", 0.693, 0.285, 0.9317], ["O", 0.5211, 0.8634, 0.5802], ["Nb", 0.4712, 0.1887, 0.3402], ["O", 0.7853, 0.8675, 0.8175], ["Y", 0.7404, 0.0472, 0.7444], ["O", 0.4108, 0.3078, 0.7339], ["O", 0.3234, 0.1141, 0.8585], ["O", 0.3877, 0.2943, 0.4367], ["O", 0.9324, 0.0539, 0.1332], ["O", 0.464, 0.0754, 0.4619], ["Nb", 0.0227, 0.3393, 0.9297], ["Nb", 0.8366, 0.9413, 0.4885], ["Y", 0.3493, 0.1543, 0.0484], ["Nb", 0.1214, 0.875, 0.3922], ["O", 0.229, 0.3889, 0.6161], ["Nb", 0.6779, 0.6067, 0.0722], ["O", 0.6468, 0.5237, 0.6219], ["O", 0.507, 0.569, 0.0365], ["O", 0.964, 0.8622, 0.4015], ["O", 0.708, 0.9432, 0.1273], ["O", 0.7109, 0.4349, 0.8288], ["Nb", 0.4788, 0.8449, 0.7711], ["O", 0.2056, 0.7287, 0.361], ["Nb", 0.2528, 0.4386, 0.0199], ["O", 0.9895, 0.399, 0.7845]]}, "run_times": ["r²SCAN and HSE06 on the channel in our DFT code, 2 runs (3 to 12 atoms): 24 to 45 s each on 16 vCPUs (AMD EPYC, Intel Xeon).", "melt and quench of the film with PET-MAD, 16 runs (131 atoms): 2,088 to 4,476 s each on 4 vCPUs (AMD EPYC).", "relaxation of the sheet on the film with PET-MAD and D3, 16 runs (167 atoms): 264 to 765 s each on 4 vCPUs (AMD EPYC, Intel Xeon).", "r²SCAN+rVV10 relaxation of the stack in our DFT code, 16 runs (167 atoms): 78 to 166 s each on 16 vCPUs (AMD EPYC).", "melt, quench and vibrations of the glass with PET-MAD, on its energy's gradient, 6 runs (99 atoms): 3,350 to 3,581 s each on 4 vCPUs (AMD EPYC).", "r²SCAN relaxation of the glass in our DFT code, 6 runs (99 atoms): 157 to 786 s each on 16 vCPUs (AMD EPYC, Intel Xeon).", "levels of the glass in our DFT code, once with HSE06 and twice with dielectric-dependent PBE0, 6 runs (99 atoms): 423 to 667 s each on 16 vCPUs (Intel Xeon)."]}